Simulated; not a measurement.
{"formula": "Ag2AuSbSe4", "space_group": "I-4", "property": "Mössbauer parameters", "of": {"nucleus": "121Sb"}, "method": {"name": "r²SCAN+rVV10", "program": "dft", "known_error": "In our tests its isomer shifts missed 16 measured ones by 0.5 mm/s on average, and its quadrupole couplings missed 83 measured ones of various elements, three of them Sb's, by 10% in the median."}, "notes": ["The parameters are for atoms at rest. Velocities are for the γ ray of 37.13 keV. The coupling is eQVzz, for the ground level's tabulated quadrupole moment Q of −543 mb (Stone, IAEA, INDC(NDS)-0833, 2021).", "The isomer shift is against InSb, from the density at the nucleus by a straight line that is fitted to the measured shifts of 16 sites. In our tests that line put InSb itself at +0.47 mm/s, and not at zero. How well it ranks similar crystals hasn't been tested.", "Spin–orbit coupling is left out, which can move the gradients at and beside Au and Sb. In our tests it moved some heavy elements' by next to nothing, and Bi's in Bi₂Se₃ by over half.", "The remaining notes are on the crystal's structure and ground state.", "r²SCAN+rVV10 puts Cu's and Ag's filled d levels too high, so such a compound's gap is typically 0.6 to 1.1 eV too narrow, and can close."], "values": {"sites": {"Sb": {"isomer_shift_mm_per_s": -0.68, "quadrupole_coupling_mm_per_s": -0.48, "Vzz_1e21_V_per_m2": 1.1, "asymmetry": 0, "Vzz_axis": "along c"}}}, "structure": {"cell": {"a": 6.027, "c": 11.864}, "sites": [["Ag", "2a", 0, 0, 0], ["Ag", "2c", 0, 0.5, 0.25], ["Au", "2b", 0, 0, 0.5], ["Sb", "2d", 0, 0.5, 0.75], ["Se", "8g", 0.24, 0.2536, 0.6247]], "relaxed_in": "r²SCAN+rVV10", "starting_structure": "a calculated one from the Alexandria database"}, "ground_state": {"method": "r²SCAN+rVV10", "program": "dft", "energy_above_hull_meV_per_atom": 124, "magnetic_order": "none"}, "notes_on_the_results": {"notes": ["By Löwdin's projections, Sb's valence shell holds 1.55 s and 2.58 p electrons, of which the p orbital along the axis of Vzz holds 0.85 electrons, and the two across it 0.86 each on average. These counts move charge from anions to cations, so they compare only between sites with like neighbours, and to about 0.03 electron. In our tests an imbalance of under 0.2 electron followed the gradient poorly. In a few test crystals an s electron was worth about −19 mm/s of shift, and a p electron +1."]}, "run_times": {"this_property": ["r²SCAN+rVV10 single point with electric field gradients, 2 runs (8 atoms): 22 s (864 k-points) and 42 s (2,000 k-points) on 16 vCPUs (AMD EPYC).", "r²SCAN+rVV10 single point (8 atoms, 432 k-points): 19 s on 16 vCPUs (AMD EPYC).", "Together these used 22 vCPU-minutes."]}}